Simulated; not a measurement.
{"formula": "Zn(N3)2", "space_group": "C2", "property": "surface energy and band edges", "of": {"face": "(1 1 -1)", "terminations": ["2 N, with ZnN at 0.57 Å beneath it as cut", "N, with N at 0.71 Å and N at 0.88 Å beneath it as cut"]}, "method": {"name": "r²SCAN on a slab", "program": "dft"}, "notes": ["The cut breaks 4.5 Zn–N (1.97 to 2.04 Å) bonds per nm², for the two new faces together.", "The slab's two sides differ, so its energy and stress are their means, and any pair of numbers is in the order of the terminations.", "The slab is bare and stoichiometric. A learned potential (PET-OMat) chose its cut.", "The remaining notes are on the crystal's structure and ground state.", "r²SCAN makes azides too stable beside N₂. So an azide can seem stable though the real one would release energy by giving off N₂.", "The gap in r²SCAN is typically 20 to 30% too narrow, by our tests."], "caution": "Some of these results are doubtful; see the notes after them.", "values": {"mean_surface_energy_J_per_m2": null, "ionisation_energy_eV": null, "electron_affinity_eV": null}, "structure": {"cell": {"a": 10.97, "b": 5.635, "c": 7.185, "beta": 117.37}, "sites": [["Zn", "4c", 0.1412, 0, 0.931], ["N", "2a", 0, 0.4399, 0], ["N", "2a", 0, 0.641, 0], ["N", "2a", 0, 0.8579, 0], ["N", "2b", 0, 0.1806, 0.5], ["N", "4c", 0.0848, 0.1899, 0.6738], ["N", "4c", 0.1555, 0.6727, 0.4965], ["N", "4c", 0.1875, 0.6871, 0.6706], ["N", "4c", 0.2191, 0.7072, 0.856]], "relaxed_in": "r²SCAN", "starting_structure": "a calculated one from the Materials Cloud three-dimensional crystals database, as copied in the data set Massive Atomic Diversity", "slab": {"atoms": 70, "thickness_A": 22.0, "surface_cell": {"a": 6.17, "b": 7.31, "gamma": 84.9}}}, "ground_state": {"method": "r²SCAN", "program": "dft", "energy_above_hull_meV_per_atom": 415, "magnetic_order": "none"}, "notes_on_the_results": {"notes": ["As cut, the slab has an electric field inside, from a polar cut or from charge that passes between its sides, and it wasn't relaxed. Another termination of this face needn't have one. Such a field tilts a slab's levels, and makes its energy depend on its thickness. So its figures are unreliable, and none is given as a value."], "on_the_method": {"known_error": "None applies, since it gives no value."}}, "run_times": {"this_property": ["The learned potential PET-OMat, first guess at the structure, which DFT may not use (14 atoms): 9 s on 4 vCPUs (AMD EPYC).", "The learned potential PET-OMat, screening and relaxations of candidate slabs, 4 runs (at most 128 atoms): from 3.4 min (1 face) to 19 min (12 faces) on 16 vCPUs (AMD EPYC), summing to 34 min.", "r²SCAN single point, 15 runs: from 10 s (56 atoms, 8 k-points, cell with vacuum) to 2.8 min (70 atoms, 72 k-points, cell with vacuum) on 16 vCPUs (AMD EPYC), summing to 12 min.", "r²SCAN single point, 11 runs: from 11 s (28 atoms, 30 k-points) to 2.2 min (14 atoms, 1,008 k-points) on 4 vCPUs, summing to 6.6 min.", "r²SCAN relaxation in a fixed cell, 2 runs (cell with vacuum): 85 s (42 atoms, 9 k-points, 15 steps) and 94 s (56 atoms, 6 k-points, 11 steps) on 4 vCPUs.", "r²SCAN relaxation in a fixed cell, 4 runs (cell with vacuum): from 39 s (70 atoms, 9 k-points, 9 steps) to 50 s (84 atoms, 6 k-points, 7 steps) on 16 vCPUs (AMD EPYC), summing to 3.1 min.", "r²SCAN single point with band energies, 3 runs (cell with vacuum): from 50 s (84 atoms, 6 k-points, bands at 17 k-points) to 83 s (84 atoms, 8 k-points, bands at 18 k-points) on 16 vCPUs (AMD EPYC), summing to 3.1 min.", "r²SCAN single point with band energies, 2 runs (14 atoms, bands at 1 k-point): 7 s (30 k-points) and 7 s (36 k-points) on 4 vCPUs (AMD EPYC).", "HSE06 single point with band energies (14 atoms, 30 k-points, bands at 2 k-points): 15 s on 16 vCPUs (AMD EPYC).", "HSE06 single point, 3 runs (cell with vacuum): from 56 s (42 atoms, 6 k-points) to 58 s (56 atoms, 3 k-points) on 16 vCPUs (AMD EPYC), summing to 2.9 min.", "Together these used 15 vCPU-hours.", "These runs were for 8 cuts of its faces together."]}}